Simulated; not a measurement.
{"formula": "Ga4SnSb2Se", "space_group": "I-42m", "property": "surface energy and band edges", "of": {"face": "(0 0 1)", "terminations": ["half a plane of Ga, with SnSe at 1.48 Å beneath it as cut", "half a plane of Ga, with 2 Sb at 1.54 Å beneath it as cut"]}, "method": {"name": "r²SCAN+rVV10 on a slab, with HSE06 for the band edges that are marked so", "program": "dft", "known_error": "In our tests on ten faces, ionisation energies were on average 0.4 eV off in HSE06 and 0.8 in r²SCAN, and up to 1.1 and 1.7 too low (MgO), and seven faces' affinities 0.3 and 0.4 eV off on average, and up to 0.9 and 1.2; the surface energy is untested."}, "notes": ["The band edges are the crystal's own, and leave out the face's states in the gap, which either side may hold.", "The cut leaves half of one plane on each side, and a face that ends in a whole plane can have very different values.", "The cut breaks 5.5 Ga–Sb (2.63 Å), 2.7 Ga–Se (2.57 Å) and 2.7 Ga–Sn (2.61 Å) bonds per nm², for the two new faces together.", "The slab's two sides differ, so its energy and stress are their means, and any pair of numbers is in the order of the terminations.", "The slab is bare and stoichiometric. A learned potential (PET-OMat) chose its cut and starting positions, from which r²SCAN+rVV10 relaxed it, with its middle held. A reconstruction may have been missed.", "The remaining notes are on the crystal's structure and ground state.", "The ground state's two gaps alone don't show whether spin–orbit coupling has inverted the bands.", "With spin–orbit coupling a gap in r²SCAN+rVV10 is usually too narrow, unless the bands are inverted, so it needn't be nearer the real one than the gap without."], "caution": "Some of these results are doubtful; see the notes after them.", "structure": {"cell": {"a": 6.032, "c": 12.081}, "sites": [["Ga", "8i", 0.2473, 0.2473, 0.3778], ["Sn", "2a", 0, 0, 0], ["Sb", "4d", 0, 0.5, 0.25], ["Se", "2b", 0, 0, 0.5]], "relaxed_in": "r²SCAN+rVV10", "starting_structure": "a calculated one from the Alexandria database", "slab": {"atoms": 32, "thickness_A": 24.2, "surface_cell": {"a": 6.03, "b": 6.03, "gamma": 90.0}}}, "values": {"mean_surface_energy_J_per_m2": 0.82, "ionisation_energy_eV": [4.5, 4.51], "electron_affinity_eV": [4.15, 4.16], "ionisation_energy_hse06_eV": [4.59, 4.62], "electron_affinity_hse06_eV": [3.91, 3.95], "empty_surface_states_below_conduction_bottom_eV": 0.15, "mean_tensile_surface_stress_averaged_over_directions_N_per_m": 0.4, "outer_atoms_move_out_from_slab_middle_A": [{"Ga": -1.24}, {"Ga": -1.35}]}, "ground_state": {"method": "r²SCAN+rVV10", "program": "dft", "energy_above_hull_meV_per_atom": 47, "magnetic_order": "none"}, "notes_on_the_results": {"notes": ["Relaxing moves Ga atoms by up to 1.4 Å, so the values are of a face that has rearranged, and may no longer end as it was cut.", "The values leave out spin–orbit coupling, which takes the crystal's gap from 0.35 to 0.23 eV, and can move both band edges. If it inverts the bands, the real face may have states that cross the gap.", "Another cut of this face gives 0.9 J/m².", "Another cut of this face, which the learned potential puts about as low or lower, wasn't calculated to the end or failed a check.", "The remaining notes are on the crystal's structure and ground state.", "In r²SCAN+rVV10, a gap as narrow as this crystal's is often half the real one, or less."]}, "run_times": {"this_property": ["The learned potential PET-OMat, first guess at the structure, which DFT may not use (8 atoms): 7 s on 4 vCPUs (AMD EPYC).", "The learned potential PET-OMat, screening and relaxations of candidate slabs, 3 runs (at most 128 atoms): from 63 s (1 face) to 4.8 min (13 faces) on 16 vCPUs, summing to 7.9 min.", "r²SCAN+rVV10 single point, 32 runs: from 13 s (24 atoms, 9 k-points, cell with vacuum) to 4.5 min (64 atoms, 40 k-points, cell with vacuum) on 16 vCPUs (AMD EPYC), summing to 27 min.", "r²SCAN+rVV10 single point, 3 runs: from 21 s (8 atoms, 150 k-points) to 45 s (16 atoms, 105 k-points) on 4 vCPUs (AMD EPYC), summing to 95 s.", "r²SCAN+rVV10 single point, 3 runs: from 7 s (8 atoms, 128 k-points) to 53 s (16 atoms, 96 k-points) on 4 vCPUs, summing to 86 s.", "r²SCAN+rVV10 relaxation in a fixed cell, 12 runs (cell with vacuum): from 30 s (24 atoms, 16 k-points, 6 steps) to 1.8 min (64 atoms, 8 k-points, 7 steps) on 16 vCPUs (AMD EPYC), summing to 12 min.", "r²SCAN+rVV10 single point with band energies, 6 runs (cell with vacuum): from 50 s (32 atoms, 20 k-points, bands at 20 k-points) to 2.8 min (64 atoms, 12 k-points, bands at 17 k-points) on 16 vCPUs (AMD EPYC), summing to 10 min.", "r²SCAN+rVV10 single point with band energies, 2 runs (8 atoms, bands at 1 k-point): 9 s (75 k-points) and 12 s (5×5×5 k-mesh) on 4 vCPUs (AMD EPYC).", "HSE06 single point with band energies (8 atoms, 75 k-points, bands at 2 k-points): 27 s on 16 vCPUs (AMD EPYC).", "HSE06 single point, 6 runs (cell with vacuum): from 61 s (24 atoms, 9 k-points) to 4.8 min (48 atoms, 6 k-points) on 16 vCPUs (AMD EPYC), summing to 16 min.", "Together these used 20 vCPU-hours.", "These runs were for 8 cuts of its faces together."]}}